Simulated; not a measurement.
{"formula": "Ca2RhGe2", "space_group": "C2/m", "property": "optical response and colour of a metal", "method": {"name": "r²SCAN", "program": "dft", "known_error": "In our tests on 21 metals, its reflectance near 633 nm missed the measured one by 4 percentage points in the median, but by 19 to 28 in copper, TiN and AuAl₂, and in an earlier test by 38 in VN."}, "notes": ["The spectrum is that of independent particles, without local fields or spin–orbit coupling. The free electrons' damping isn't calculated, but taken as 0.1 eV. The transitions between bands are smeared by 0.1 eV, and their lifetimes, which would smooth peaks and dips, are left out.", "A reflectance is a flat surface's at normal incidence, and the colour is that of its mirror reflection in daylight. They and ε are means over polarisations. The film is free-standing and has that mean ε, and the sunlight is AM1.5G. The sphere is far smaller than the wavelength, and a value for a range is a mean over photon energy.", "The lowest plasmon is taken as the first energy at which ε₁ rises through zero with an ε₂ under 2, or under 5 if that zero is sharp. The strongest peak of energy loss can lie far higher. Over 8 eV ε₁ often grazes zero, so the plasmon can be many eV wide, and another zero could have counted. Its energy hasn't been tested against measurement."], "values": {"unscreened_plasma_energy_of_free_electrons_eV": 2.87, "least_unscreened_plasma_energy_over_polarisations_eV": 1.83, "polarisation_of_plasmon_and_onset": "in the direction in which the crystal conducts best", "lowest_plasmon_eV": 14.69, "interband_onset_eV": null, "reflectance_percent": {"450 nm": 43, "550 nm": 44, "633 nm": 44, "650 nm": 43}, "permittivity_at_633_nm": {"ε1": 5.4, "ε2": 15}, "interband_ε2": {"0.5 eV": 25, "0.75 eV": 31, "1 eV": 17, "1.25 eV": 14, "1.5 eV": 15, "2 eV": 15, "3 eV": 11, "5 eV": 6.3}, "colour_CIELAB": {"L*": 73, "a*": 0, "b*": 1, "C*": 1}, "sunlight_absorbed_by_an_opaque_piece_percent": 52, "daylight_through_a_10_nm_film_percent": 31, "width_of_hyperbolic_range_eV": 0.0, "absorption_of_a_small_sphere_in_water_um2_per_um3": {"400 to 700 nm": 17, "700 to 1350 nm": 7.4}, "mean_interband_ε2_from_800_to_2500_nm": 20}, "structure": {"cell": {"a": 10.952, "b": 4.334, "c": 10.397, "beta": 119.43}, "sites": [["Ca", "4i", 0.0035, 0, 0.1756], ["Ca", "4i", 0.1843, 0, 0.6078], ["Rh", "4i", 0.2739, 0, 0.1236], ["Ge", "4i", 0.3485, 0, 0.936], ["Ge", "4i", 0.4939, 0, 0.6218]], "relaxed_in": "r²SCAN", "starting_structure": "a calculated one, made by putting other elements into a structure from the Materials Project or the Crystallography Open Database and relaxing it with the learned potential PET-OMat"}, "ground_state": {"method": "r²SCAN", "program": "dft", "energy_above_hull_meV_per_atom": 9, "magnetic_order": "none"}, "notes_on_the_results": {"notes": ["The free electrons' plasma energy is 2.87 eV (4.0 along b, 2.3 nearly perpendicular to the bc plane and 1.8 at 7° from c). The plasmon is given for light polarised in the direction in which the crystal conducts best. That polarisation's ε₁ first rises through zero at 1.24 eV, but with an ε₂ of 13 that is too damped to count as a plasmon. The lowest zero that is sharp, or has little loss, is the plasmon at 14.69 eV.", "Up to 8 eV, the mean ε₂ of the transitions between bands has a local peak of 33 at 0.7 eV. For light polarised in the direction in which the crystal conducts best, the ε₂ of the transitions between bands is already over 1 at 0.3 eV, the lowest energy that is looked at, so no onset is given. A clear window, in which it stays under 1 just above the plasmon, is looked for only where the plasmon lies under 5 eV.", "At 633 nm, depending on the polarisation, the reflectance runs from 40 to 50%, a contrast of 9 points by the unrounded values.", "The absorption of a small sphere of it in water has no strong, clear peak between 0.5 and 5 eV, but rises to 64 μm² per μm³ by 5 eV. The sphere's plasmon needs ε₁ near −3.5 and a small ε₂.", "From 2.40 eV to 5.21 eV, ε₁ is negative for one polarisation and positive for another, and that is the widest of several such stretches. But to count as hyperbolic it has to be larger in size than ε₂ in both, and no such range is 0.05 eV wide. Within that stretch it comes nearest at 2.95 eV, where ε is −3.3 + 11i at 41° from c and 3.2 + 11i along b."]}, "run_times": {"this_property": ["r²SCAN single point with independent-particle optics (10 atoms, 300 k-points, 92 empty bands, k·p interpolation between the k-points): 8.7 min on 16 vCPUs (AMD EPYC)."]}}